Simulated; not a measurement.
{"formula": "Cr2AsP", "space_group": "Pmmn", "property": "altermagnetism and spin splitting", "method": {"name": "r²SCAN", "program": "dft", "known_error": "Its classing of a given order agreed with a second analysis for all 137 antiferromagnets in our tests, so it is as sure as the calculated order and structure."}, "notes": ["These values belong to the calculated collinear order, which may well not be the real one, and another order would have others.", "The remaining notes are on the crystal's structure and ground state.", "r²SCAN can give a metal moments that are too large, or that the real one lacks, and can choose the wrong order.", "r²SCAN's large moments on Cr made several metals' volumes over 5% too large in our tests."], "caution": "The crystal's structure or ground state is in some doubt; see the notes after the results.", "values": {"is_altermagnet": false, "largest_spin_moment_within_a_sphere_μB": 2.64, "best_other_order_less_best_altermagnet_meV_per_magnetic_atom": -28}, "structure": {"origin_choice": 2, "cell": {"a": 3.63, "b": 5.604, "c": 6.131}, "sites": [["Cr", "4e", 0.25, 0.001, 0.2299], ["As", "2a", 0.25, 0.25, 0.5825], ["P", "2b", 0.25, 0.75, 0.9069]], "relaxed_in": "r²SCAN", "starting_structure": "a calculated one from the Open Quantum Materials Database"}, "ground_state": {"method": "r²SCAN", "program": "dft", "energy_above_hull_meV_per_atom": 0, "magnetic_order": "antiferromagnetic"}, "notes_on_the_results": {"notes": ["In the calculated order, spins are opposed in all of the Cr–Cr pairs at 2.79 Å and in all at 2.81 Å. The real crystal's pattern can be another.", "It isn't an altermagnet, since a translation takes one spin's atoms to the other's, which makes the two spins' bands the same at every k-point. Of the orders that were searched, the best altermagnet lies 28 meV per Cr higher.", "The remaining notes are on the crystal's structure and ground state.", "The crystal's relaxation moved far from the starting structure."]}}